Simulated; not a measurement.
{"formula": "CsMnIn2Cl5", "space_group": "I4/mcm", "property": "magnetic ground state among collinear orders", "method": {"name": "r²SCAN+U+rVV10 (U = 1.7 eV on Mn)", "program": "dft", "known_error": "On oxides and halides with a U in our tests, it told rightly whether a magnet has a net moment or is an antiferromagnet in 158 of 184, missed measured ordered moments by 0.3 μB on average, and gave an order to 10 of 11 that really have none. Its competing phases and elements may have used any of our builds. Put on one zero, their energies agreed within 0.13 meV per atom in nine of ten, but about one magnetic run in fifty ended in another state."}, "notes": ["The moments are spins alone, and a site's is that within a sphere whose radius is about 0.4 of its atom's shortest bond.", "A label such as Cl2 counts that element's sites, in the structure's order.", "In our tests on five chlorides and bromides, the gap in r²SCAN with a U was up to 1.5 eV too narrow."], "caution": "Some of these results are doubtful; see the notes after them.", "values": {"magnetic_order": "antiferromagnetic", "kind_of_order_is_decided_in_this_method": true, "net_moment_μB_per_formula_unit": 0.0, "site_moments_μB": {"Mn": [4.31, -4.31], "Cl2": [0.03, -0.03]}, "list_of_orders": [{"order": "the ground state's order (spins opposed in all of the Mn–Mn pairs at 5.96 Å and all at 7.39 Å)", "energy_meV_per_magnetic_atom": -1.4}, {"order": "spins opposed in half of the Mn–Mn pairs at 5.96 Å and all at 7.39 Å", "energy_meV_per_magnetic_atom": -0.9}, {"order": "spins opposed in all of the Mn–Mn pairs at 5.96 Å and none at 7.39 Å", "energy_meV_per_magnetic_atom": -0.9}, {"order": "spins opposed in half of the Mn–Mn pairs at 5.96 Å and half at 7.39 Å", "energy_meV_per_magnetic_atom": -0.7}, {"order": "parallel spins", "energy_meV_per_magnetic_atom": 0}]}, "structure": {"cell": {"a": 8.435, "c": 14.776}, "sites": [["Cs", "4a", 0, 0, 0.25], ["Mn", "4b", 0, 0.5, 0.25], ["In", "8h", 0.1647, 0.6647, 0], ["Cl", "4c", 0, 0, 0], ["Cl", "16l", 0.1548, 0.6548, 0.3499]], "relaxed_in": "r²SCAN+U+rVV10 (U = 1.7 eV on Mn)", "starting_structure": "a calculated one from the Alexandria database"}, "ground_state": {"method": "r²SCAN+U+rVV10", "program": "dft", "energy_above_hull_meV_per_atom": 53}, "notes_on_the_results": {"notes": ["By their coarse meshes of k-points, the list's energies can be several meV off.", "Spins are opposed in all of the Mn–Mn pairs at 5.96 Å and in all at 7.39 Å. The spins form alternating (101) layers, 3.7 Å apart.", "This is the lowest state found from seven collinear starts. The list's distances and energies, per Mn, are from rougher runs with fewer k-points, on the structure relaxed from parallel spins. With the full k-points, and relaxed only where that promised a gain, this state lies 1.4 meV per Mn below parallel spins. Relaxing this order promised next to no gain, so its structure is the one to which the parallel start relaxed. The list leaves out further states, from −0.5 up."]}}